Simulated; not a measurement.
{"formula": "CsSbSe2", "space_group": "P2_1/c", "property": "the gap and the moments in HISS, a hybrid with two range separations", "method": {"name": "a middle-range hybrid, starting from the crystal as relaxed in r²SCAN+rVV10", "program": "dft", "run_in": "HISS", "in_general": "HISS has exact exchange only at middle range (Lucero et al., 2012). Spin–orbit coupling and zero-point motion are left out. Allowing for those, in our tests it usually beat HSE06 in main-group semiconductors above 1.5 eV (tetrahedral ones mostly within 0.3), copper and silver halides, and wide-gap ionic crystals, though there it stays too narrow. Narrower gaps were too wide, and transition-metal oxides' by up to 3 eV. The DFT code gives the levels and the moments, and our own scripts find the band edges among them.", "caveats": ["The authors of HISS fitted its three parameters partly to the band gaps of a small set of solids, and this crystal may have been among them."]}, "notes": ["The DFT code calculated the crystal as relaxed in r²SCAN+rVV10, with no atom moved, in HISS, which has exact exchange only at middle range, on PBE: at most 36%, where two electrons are 0.8 Å apart, and none where they meet or are far apart."], "structure": {"cell": {"a": 7.569, "b": 10.193, "c": 7.477, "beta": 102.74}, "sites": [["Cs", "4e", 0.1655, 0.5614, 0.2881], ["Sb", "4e", 0.4096, 0.1692, 0.369], ["Se", "4e", 0.1725, 0.2477, 0.5453], ["Se", "4e", 0.3233, 0.5699, 0.7964]], "relaxed_in": "r²SCAN+rVV10", "starting_structure": "a measured one from the Crystallography Open Database"}, "values": {"band_gap_by_HISS_in_eV": 2.2, "excess_of_the_least_direct_gap_over_the_band_gap_by_HISS_in_eV": 0.27}, "notes_on_the_results": {"notes": ["Band gap (HISS): 2.20 eV, indirect, from a point near k = (0.01, 0, 0.37) to the zone-boundary point k = (0.5, 0, 0). The least direct gap is 2.48 eV, at the zone-boundary point k = (0.5, 0, 0). r²SCAN+rVV10's own gap is 1.54 eV, and its least direct gap is 1.79 eV. Here k is in the reciprocal axes of the conventional cell."]}, "run_times": {"this_calculation": ["HISS single point with band energies (16 atoms, 20 k-points, bands at 7 k-points): 3.3 min on 32 vCPUs (AMD EPYC)."]}}